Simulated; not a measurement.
{"formula": "SrCa2Zn2In2", "space_group": "R-3m", "property": "orbital make-up of the electronic states", "method": {"name": "r²SCAN, with Löwdin's projections of the states", "program": "our DFT code", "known_error": "In our tests on 61 crystals, our DFT code and VASP agreed within 0.05 eV on a centre and 1 point on a share nine times in ten, but another choice of orbitals often changes a share by 10 to 60% of itself, and typically moves a centre by 0.1 eV, or by 0.3 for an early metal's d and 0.7 for a metal's p."}, "notes": ["Our DFT code projects the states on free atoms' orbitals, made orthogonal by Löwdin's method, and our own script averages over energy, so counts and shares are approximate.", "A shell's centre is the mean energy of the middle 80% of its filled states, over all its element's atoms, and its marks are the means around their 10% and 90% points. Its count includes its share of the bonds, so a formally empty shell has one too.", "In our tests against measurement (in arXiv:1505.05245 and arXiv:2007.11150), r²SCAN put the d states of Zn and Cd 1.6 to 3.2 eV too high.", "Energies are from the Fermi level, and states are counted down to −17 eV. A shell may have gaps between its marks, so its centre is a mean and needn't be a level. Weight in a distant band can pull a mark far out, and the centre too.", "Densities of states are of both spins, and are converged to about 5%, except beside narrow peaks and in dips. Those at the Fermi level are averaged over about 0.1 eV, so beside a steep edge they take in its tail.", "The rest of the states lies in shells that aren't named, such as most elements' outer s, or in no orbital, as between the atoms. Most metals' empty p shells aren't projected on, so their neighbours' counts and shares take in part of that weight.", "The empty d shells of Sr and Ca are projected on for the shares, and not for the counts.", "The d shells of Sr and Ca are wide enough to take in part of the neighbours' states, so their weight at the Fermi level can be too high.", "These states are calculated without spin–orbit coupling, which would split In 5p."], "values": {"filled_shells": {"Zn 3d": {"electrons_per_atom": 10.0, "centre_eV": -7.29, "lower_mark_eV": -7.4, "upper_mark_eV": -7.2}, "In 5s": {"electrons_per_atom": 1.6, "centre_eV": -5.52, "lower_mark_eV": -7.4, "upper_mark_eV": -2.5}, "In 5p": {"electrons_per_atom": 3.8, "centre_eV": -1.51, "lower_mark_eV": -4.2, "upper_mark_eV": -0.4}}, "states_at_the_fermi_level_per_eV_per_atom": 0.33, "mean_states_per_eV_per_atom_in_ranges_from_the_fermi_level": {"−1.5 to 0 eV": 0.58, "−0.3 to 0 eV": 0.35, "0 to 0.3 eV": 0.29, "0 to 1.5 eV": 0.42}, "shares_at_the_fermi_level_percent": {"Ca 3d": 37, "In 5p": 30, "Sr 4d": 15, "In 5s": 1, "Zn 3d": 1, "the rest": 17}, "states_at_the_fermi_level_per_eV_per_atom_of_its_element": {"Sr 4d": 0.35, "Ca 3d": 0.43, "Zn 3d": 0.006, "In 5s": 0.007, "In 5p": 0.35}}, "structure": {"cell": {"a": 4.789, "c": 29.94}, "sites": [["Sr", "3a", 0, 0, 0], ["Ca", "6c", 0, 0, 0.1276], ["Zn", "6c", 0, 0, 0.4084], ["In", "6c", 0, 0, 0.2552]], "relaxed_in": "r²SCAN", "starting_structure": "a calculated one from the Alexandria database"}, "ground_state": {"method": "r²SCAN", "program": "our DFT code", "energy_above_hull_meV_per_atom": 52, "magnetic_order": "none"}, "notes_on_the_results": {"notes": ["Within 1.5 eV of the Fermi level the density of states, per eV and atom and averaged over about 0.1 eV, is highest (0.86) at −0.45 eV. It stays above half of that from −1.33 to −0.23 eV. Within 1.5 eV of the Fermi level it is lowest (0.19) at +0.55 eV."]}, "run_times": {"this_property": ["Our DFT code, r²SCAN single point with density of states, 2 runs (7 atoms, 9×9×9 k-mesh, 16×16×16 k-mesh for the density of states): 30 s each on 16 vCPUs (AMD EPYC).", "Of these, the runs added for the analysis of the shells (methods run: r²SCAN) used 8.0 vCPU-minutes.", "Of these, the runs added for the analysis of the Fermi level (methods run: r²SCAN) used 8.0 vCPU-minutes.", "A calculation may also rest on runs that weren't added for it."]}}